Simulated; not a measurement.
{"formula": "CsPb2NpO6", "space_group": "R3", "property": "refractive index and optical absorption", "method": {"name": "r²SCAN with spin–orbit coupling, by independent particles, with the shift that would give HSE06's gap without the coupling, and without excitons, local fields or phonons", "program": "dft", "known_error": "In our tests it missed 15 measured gaps of compounds of Tl, Pb or Bi by 0.4 eV on average, mostly too low, and eight refractive indices were 4% too high."}, "notes": ["Each transition is smeared by 0.1 eV, which limits how well an onset is placed.", "The remaining notes are on the crystal's structure and ground state.", "The ground state's two gaps alone don't show whether spin–orbit coupling has inverted the bands.", "Where empty 5f levels set the gap, that in r²SCAN can be far narrower than a hybrid functional's, and we haven't tested it against measurement.", "With spin–orbit coupling a gap in r²SCAN is usually too narrow, unless the bands are inverted, so it needn't be nearer the real one than the gap without."], "values": {"refractive_index_at_long_wavelengths": 2.15, "electronic_permittivity": 4.64, "refractive_index_at_589_nm": 2.41, "refractive_index_at_589_nm_by_polarisation": {"across c": 2.46, "along c": 2.3}, "birefringence_at_long_wavelengths": 0.13, "birefringence_at_589_nm": 0.162, "abbe_number": null, "onset_of_direct_absorption_at_1_per_μm_eV": 2.12, "onset_above_band_gap_eV": 0.05, "onset_of_direct_absorption_at_10_per_μm_eV": 3.3, "direct_absorption_at_589_nm_per_μm": 0, "efficiency_of_an_ideal_solar_cell_0.5_μm_thick_by_direct_absorption_percent": 18.7}, "structure": {"cell": {"a": 6.145, "c": 18.671}, "sites": [["Cs", "3a", 0, 0, 0], ["Pb", "3a", 0, 0, 0.2183], ["Pb", "3a", 0, 0, 0.7674], ["Np", "3a", 0, 0, 0.5575], ["O", "9b", 0.0195, 0.4533, 0.1658], ["O", "9b", 0.1443, 0.7848, 0.2864]], "relaxed_in": "r²SCAN", "starting_structure": "a calculated one from the Alexandria database"}, "ground_state": {"method": "r²SCAN", "program": "dft", "energy_above_hull_meV_per_atom": 119, "magnetic_order": "none"}, "notes_on_the_results": {"notes": ["Every transition is moved up by 1.45 eV, which without the coupling would make the least direct gap 2.38 eV, as in HSE06. The coupling narrows r²SCAN's least direct gap by 0.25 eV, to 0.68 eV, which the shift makes 2.12 eV. It narrows r²SCAN's band gap by 0.28 eV, and the same change turns the 2.35 eV in HSE06 into 2.08 eV.", "Up to 9 eV, the mean ε₂, smoothed by 0.1 eV, has 6 peaks, of which the lowest in energy and the most prominent are 0.99 at 2.3 eV, 4.0 at 4.6 eV, 6.7 at 7.1 eV and 5.4 at 8.6 eV.", "The mean index doesn't rise from 656 nm to 486, where it is 2.29 and 2.22, so it has no Abbe number.", "Sunlight (AM1.5G) offers 13.0 mA/cm² above the band gap of 2.08 eV, of which a film 500 nm thick on a mirror, with no reflection at its front, absorbs 11.5. With only the radiative loss of a perfect absorber with that gap, a film's efficiency would be 18.7%. That is as uncertain as the absorption near the edge.", "Without the coupling, by the same functional and shift, absorption would reach 1 per μm at 2.38 eV, which is 0.03 eV above its band gap of 2.35 eV; the index at 589 nm would be 2.26; a film's efficiency would be 13.0%.", "With an empty 5f shell, the real absorption can begin far under HSE06's gap. UO₃'s begins about 1 eV under it (Wei et al., Chem. Sci. 16, 6744, 2025), and uranyl salts absorb from 2.5 eV (Skrodzki et al., Sci. Rep. 8, 11629, 2018), though our HSE06 gives UO₂F₂ a gap of 5.0 eV. The shift exceeds the unshifted direct gap with the coupling, so the strength of the absorption near the edge is uncertain. The coupling could be strong enough here to have inverted the bands, which this crystal's symmetry wouldn't show. If it has, this isn't an ordinary insulator's spectrum. r²SCAN misplaces the f levels of Np, so the transitions from or to them are unreliable."]}, "run_times": {"this_property": ["HSE06 single point with band energies (10 atoms, 81 k-points, bands at 5 k-points): 13 min on 16 vCPUs (Intel Xeon).", "r²SCAN+SOC single point with band energies (10 atoms, 81 k-points, with a search for the band edges over many further k-points): 2.7 min on 16 vCPUs (Intel Xeon).", "r²SCAN+SOC ground state and band symmetries (10 atoms, 4×4×4 k-mesh): 25 s on 16 vCPUs (Intel Xeon).", "r²SCAN+SOC single point with independent-particle optics (10 atoms, 100 k-points, 2,700-point k-mesh for the optics, 104 empty bands): 36 min on 16 vCPUs (Intel Xeon).", "r²SCAN single point with independent-particle optics (10 atoms, 100 k-points, 2,700-point k-mesh for the optics, 52 empty bands): 3.8 min on 16 vCPUs (Intel Xeon).", "r²SCAN single point with independent-particle optics (10 atoms, 196 k-points, 52 empty bands, k·p interpolation between the k-points): 7.9 min on 4 vCPUs (Intel Xeon).", "Together these used 15 vCPU-hours."]}}